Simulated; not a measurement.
{"formula": "SbAs3Te6", "space_group": "P2_1/m", "property": "spin–orbit splittings at the band edges", "method": {"name": "r²SCAN with spin–orbit coupling", "program": "dft", "known_error": "In our tests on 11 semiconductors with no atom heavier than tellurium, r²SCAN's split-off energies were typically 5% under the measured ones (in Carrier and Wei, arXiv:cond-mat/0403409), while its gaps are usually too narrow, and its spin splittings have had only one test against measurement (Sakano et al., arXiv:1205.3005)."}, "notes": ["The bands, and so the gap, were made self-consistent with spin–orbit coupling, with no atom moved.", "The crystal has an inversion, which with time reversal keeps every level twofold, so no band's spins are split.", "Coordinates of k are in the reciprocal axes of the conventional cell.", "The remaining notes are on the crystal's structure and ground state.", "Without spin–orbit coupling, a narrow gap in r²SCAN+rVV10 of a compound of Sb, Te, Hg or Tl can be too wide as well as too narrow."], "caution": "The crystal's structure or ground state is in some doubt; see the notes after the results.", "structure": {"cell": {"a": 12.136, "b": 4.08, "c": 13.205, "beta": 106.78}, "sites": [["Sb", "2e", 0.1647, 0.25, 0.4679], ["As", "2e", 0.363, 0.25, 0.9466], ["As", "2e", 0.583, 0.25, 0.6301], ["As", "2e", 0.9167, 0.25, 0.1557], ["Te", "2e", -0.0016, 0.25, 0.6368], ["Te", "2e", 0.1361, 0.25, 0.9863], ["Te", "2e", 0.2552, 0.25, 0.2878], ["Te", "2e", 0.5699, 0.25, 0.8961], ["Te", "2e", 0.612, 0.25, 0.4407], ["Te", "2e", 0.7276, 0.25, 0.214]], "relaxed_in": "r²SCAN+rVV10", "starting_structure": "a calculated one from the Alexandria database"}, "values": {"r²SCAN_gap_without_the_coupling_eV": 0.44, "r²SCAN_gap_with_the_coupling_eV": 0.36, "valence_top_at": "near k = (0.11, 0, 0.18)", "conduction_bottom_at": "near k = (0.06, 0, −0.29)", "valence_spin_splitting_meV": 0, "valence_spin_splitting_coefficient_α_eV_Å": 0, "conduction_spin_splitting_meV": 0, "conduction_spin_splitting_coefficient_α_eV_Å": 0}, "ground_state": {"method": "r²SCAN+rVV10", "program": "dft", "energy_above_hull_meV_per_atom": 31, "magnetic_order": "none"}, "notes_on_the_results": {"notes": ["Without the coupling, neither edge is a threefold level that lies clear of the other bands, so no split-off energy is given.", "The remaining notes are on the crystal's structure and ground state.", "The ground state's band edges weren't searched for again with spin–orbit coupling, so its gap with that may be too wide."]}, "run_times": {"this_property": ["r²SCAN single point, 2 runs (20 atoms): 11 s (18 k-points) and 24 s (60 k-points) on 4 vCPUs.", "r²SCAN single point with band energies, 4 runs (20 atoms, 42 k-points): from 24 s (bands at 20 k-points) to 2.5 min (bands at 81 k-points) on 4 vCPUs, summing to 4.3 min.", "r²SCAN+SOC single point with band energies (20 atoms, 32 k-points, with a search for the band edges over many further k-points): 38 s on 16 vCPUs (AMD EPYC).", "Together these used 30 vCPU-minutes."]}}